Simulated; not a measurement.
{"material": "BaSnO₃/BaHf₀.₂₅Ti₀.₇₅O₃ on BaSnO₃(001)", "family": "junctions of perovskite oxides", "design": {"substrate": "BaSnO3", "face": "001", "first": "BaSnO3", "second": "BaHf0.25Ti0.75O3"}, "junction": "BaSnO₃/BaHf₀.₂₅Ti₀.₇₅O₃ on BaSnO₃(001)", "structure": "perovskite", "substrate": "BaSnO₃", "face": "(001)", "method": {"program": "dft", "version": "0.2.0 for most permittivities and relaxations of superlattices", "settings": "PAW at 520 eV. Each layer is relaxed in r²SCAN as a strained bulk crystal. Its band edges are those of a dielectric-dependent hybrid, which is PBE0 with its share of exact exchange set once to the inverse of the layer's electronic permittivity in r²SCAN. r²SCAN adds the shifts from a finer k-mesh and from spin–orbit coupling. The potentials at the atoms of an r²SCAN superlattice line up the two layers, whose middles are held while the interfaces relax, and the barriers are the mean of its two interfaces'."}, "check_against_measurements": {"summary": "The barrier for holes was compared with five measured junctions (Schafranek et al., 2011; Treske et al., 2015; Baniecki et al., 2017; Kim et al., 2019; Hoffmann et al., 2026), which are too few for a verdict. Two of the five are photoemission values that their authors think 0.3 and 0.4 eV too small, and two more junctions were left out since laboratories disagree. Its mean error was 0.58 eV in a value, more than the measured values' mean size of 0.34 eV, and 0.43 eV in a change between two junctions, which beats predicting no change (0.73 eV) only through one of the five. Two barriers calculated as 1.1 eV were measured as 0.16 and 0.30 eV, and one calculated as −0.54 eV as 0.15 eV. HSE06, which hadn't been chosen beforehand, did better on the same five, with 0.37 eV in a value and 0.16 eV in a change. The barrier for electrons did worse than predicting no change, with a mean error of 1.2 eV on six junctions, whose values were derived from valence offsets and gaps, or from tunnelling fits that their authors call underestimates (Kim et al., 2017 and 2019; Cho et al., 2021). Alloys and the gaps are unchecked.", "properties": {"barrier for holes": {"bar": "missed, with too few cases, an error in a change of 0.43 eV, against a bar of 0.35 and 0.73 for predicting no change, and an error in a value of 0.58 eV, against a bar of 0.17", "least_change_taken_as_resolved": "0.75 eV"}}, "failed": {"barrier for electrons": "an error in a change of 0.83 eV, against a bar of 0.13 and 0.27 for predicting no change"}}, "warnings": "An alloy is one small ordered cell, the interfaces are undoped, and the atoms don't vibrate. Whether a layer could be grown, or would relax its strain, separate or take another structure, is untested. Each bulk layer keeps a centre of inversion, so a ferroelectric is calculated unpolarised. The superlattice's free planes can polarise. In five junctions with a titanate, barring their moves in the plane changed the r²SCAN line-up by up to 0.05 eV. Relaxed in the DFT code's r²SCAN, eleven alloys' lattice constants lay from 0.1% below to 0.8% above the interpolated ones, so an alloy's strains can be out by that much. Two B cations in equal amounts are in rock-salt order, whose gap may be far from a random alloy's. The layers share an AO plane at one interface and a BO₂ plane at the other, and the barriers are the mean of the two. Those planes leave no charge even where the cations' valences differ, so any electron gas is left out.", "definitions": "The barrier for electrons is the second layer's conduction edge less the first's, and that for holes is the first's valence edge less the second's. Of the four methods, the last is the result, and the only one that the check against measurements speaks of. The substrate only sets the lattice in the plane. Strain is positive under tension, against a lattice that in an alloy is interpolated linearly between calculated ones.", "barriers_from_the_first_layer_into_the_second_eV": {"r²SCAN": {"electrons": 0.808, "holes": -0.276}, "HSE06": {"electrons": 1.056, "holes": -0.395}, "dielectric-dependent hybrid": {"electrons": 0.931, "holes": -0.668}, "that hybrid with spin–orbit coupling": {"electrons": 0.924, "holes": -0.665}}, "calculated_alignment": "staggered (type II)", "layers": [{"material": "BaSnO₃", "is_an_ordered_model_of_an_alloy": false, "strains_along_the_cell_vectors_in_the_plane_percent": [0.0, 0.0], "principal_strains_in_the_plane_percent": [0.0, 0.0], "strain_along_the_growth_percent": 0.01, "mean_bonds_A": {"Sn–O": 2.066}, "mean_B_O_B_angles_degrees": {"in the plane": 180.0, "across the plane": 180.0}, "electronic_permittivity_r2scan": 4.35, "share_of_exact_exchange": 0.23, "orbitals_of_the_edges_r2scan": {"valence": {"O 2p": 1.0}, "conduction": {"O 2s": 0.264, "Sn 5s": 0.685, "Ba 5s": 0.006, "Ba 6s": 0.045}}, "gap_eV": {"r²SCAN": 1.566, "HSE06": 2.514, "dielectric-dependent hybrid": 3.029, "that hybrid with spin–orbit coupling": 3.031}, "structure_before_relaxing_A": {"symbols": ["O", "O", "O", "O", "O", "O", "O", "O", "O", "O", "O", "O", "Sn", "Sn", "Sn", "Sn", "Ba", "Ba", "Ba", "Ba"], "cell": [[5.842, 0.0, 0.0], [0.0, 5.842, 0.0], [0.0, 0.0, 8.262]], "positions": [[1.31445, 1.60655, -0.206546], [4.23545, 1.31445, 0.206546], [1.60655, 4.52755, -0.206546], [4.52755, 4.23545, 0.206546], [0.292106, 0.0, 2.0655], [2.628894, 2.921, 2.0655], [1.31445, 1.60655, 4.337546], [4.23545, 1.31445, 3.924454], [1.60655, 4.52755, 4.337546], [4.52755, 4.23545, 3.924454], [-0.292106, 0.0, 6.1965], [3.213106, 2.921, 6.1965], [0.0, 0.0, 0.0], [2.921, 2.921, 0.0], [0.0, 0.0, 4.131], [2.921, 2.921, 4.131], [2.921, 0.0, 2.0655], [0.0, 2.921, 2.0655], [2.921, 0.0, 6.1965], [0.0, 2.921, 6.1965]]}, "structure_after_relaxing_A": {"symbols": ["O", "O", "O", "O", "O", "O", "O", "O", "O", "O", "O", "O", "Sn", "Sn", "Sn", "Sn", "Ba", "Ba", "Ba", "Ba"], "cell": [[5.842, 0.0, 0.0], [0.0, 5.842, 0.0], [0.0, 0.0, 8.262715]], "positions": [[1.460458, 1.460565, 8.26254], [4.381458, 1.460435, 0.000175], [1.460542, 4.381565, 8.26254], [4.381542, 4.381435, 0.000175], [0.000294, 3.1e-05, 2.065679], [2.920706, 2.921031, 2.065679], [1.460458, 1.460565, 4.131533], [4.381458, 1.460435, 4.131183], [1.460542, 4.381565, 4.131533], [4.381542, 4.381435, 4.131183], [5.841706, -3.1e-05, 6.197037], [2.921294, 2.920969, 6.197037], [0.0, 0.0, 0.0], [2.921, 2.921, 0.0], [0.0, 0.0, 4.131358], [2.921, 2.921, 4.131358], [2.921014, 0.000143, 2.065679], [-1.4e-05, 2.921143, 2.065679], [2.920986, -0.000143, 6.197037], [1.4e-05, 2.920857, 6.197037]]}}, {"material": "BaHf₀.₂₅Ti₀.₇₅O₃", "is_an_ordered_model_of_an_alloy": true, "strains_along_the_cell_vectors_in_the_plane_percent": [2.26, 2.26], "principal_strains_in_the_plane_percent": [2.26, 2.26], "strain_along_the_growth_percent": -1.38, "mean_bonds_A": {"Hf–O": 2.1, "Ti–O": 2.021}, "mean_B_O_B_angles_degrees": {"in the plane": 180.0, "across the plane": 180.0}, "electronic_permittivity_r2scan": 5.54, "share_of_exact_exchange": 0.181, "orbitals_of_the_edges_r2scan": {"valence": {"O 2p": 0.997}, "conduction": {"Ti 3d": 0.996}}, "gap_eV": {"r²SCAN": 2.098, "HSE06": 3.175, "dielectric-dependent hybrid": 3.293, "that hybrid with spin–orbit coupling": 3.29}, "structure_before_relaxing_A": {"symbols": ["O", "O", "O", "O", "O", "O", "O", "O", "O", "O", "O", "O", "Hf", "Ti", "Ti", "Ti", "Ba", "Ba", "Ba", "Ba"], "cell": [[5.842, 0.0, 0.0], [0.0, 5.842, 0.0], [0.0, 0.0, 7.972471]], "positions": [[1.31445, 1.60655, -0.199297], [4.23545, 1.31445, 0.199297], [1.60655, 4.52755, -0.199297], [4.52755, 4.23545, 0.199297], [0.292122, 0.0, 1.993118], [2.628878, 2.921, 1.993118], [1.31445, 1.60655, 4.185533], [4.23545, 1.31445, 3.786939], [1.60655, 4.52755, 4.185533], [4.52755, 4.23545, 3.786939], [-0.292122, 0.0, 5.979353], [3.213122, 2.921, 5.979353], [0.0, 0.0, 0.0], [2.921, 2.921, 0.0], [0.0, 0.0, 3.986236], [2.921, 2.921, 3.986236], [2.921, 0.0, 1.993118], [0.0, 2.921, 1.993118], [2.921, 0.0, 5.979353], [0.0, 2.921, 5.979353]]}, "structure_after_relaxing_A": {"symbols": ["O", "O", "O", "O", "O", "O", "O", "O", "O", "O", "O", "O", "Hf", "Ti", "Ti", "Ti", "Ba", "Ba", "Ba", "Ba"], "cell": [[5.842, 0.0, 0.0], [-0.0, 5.842, 0.0], [1e-06, -3e-06, 7.968583]], "positions": [[1.497936, 1.497902, 7.968587], [4.344085, 1.497947, 3.3e-05], [1.497917, 4.34405, 7.96855], [4.344066, 4.344095, -4e-06], [3.8e-05, 9e-06, 2.063786], [2.920969, 2.920985, 2.011224], [1.463456, 1.463466, 3.984286], [4.378612, 1.463375, 3.984263], [1.46339, 4.378622, 3.984319], [4.378546, 4.378531, 3.984297], [5.841964, -1.3e-05, 5.904797], [2.921033, 2.921011, 5.957359], [-0.0, 0.0, -0.0], [2.921, 2.921, -0.0], [1e-06, -2e-06, 3.984291], [2.921001, 2.920998, 3.984291], [2.92101, -2.5e-05, 2.033422], [-7e-06, 2.921015, 2.033425], [2.920992, 2.2e-05, 5.935161], [9e-06, 2.920982, 5.935158]]}}], "superlattice": {"thicknesses_A": {"BaHf₀.₂₅Ti₀.₇₅O₃": 21.9, "BaSnO₃": 26.9}, "atoms_held": [1, 3, 6, 8, 11, 14, 17, 20, 23, 26, 29, 31, 34, 36, 39, 42, 45, 48, 51, 53, 56, 59, 63, 66, 70, 73, 76, 79, 82, 85, 89, 92, 95, 98, 102, 105, 108, 111, 115, 118], "structure_before_relaxing_A": {"symbols": ["O", "O", "O", "O", "O", "O", "O", "O", "O", "O", "O", "O", "O", "O", "O", "O", "O", "O", "O", "O", "O", "O", "O", "O", "O", "O", "O", "O", "O", "O", "O", "O", "O", "Hf", "Hf", "Hf", "Ti", "Ti", "Ti", "Ti", "Ti", "Ti", "Ti", "Ti", "Ba", "Ba", "Ba", "Ba", "Ba", "Ba", "Ba", "Ba", "Ba", "Ba", "Ba", "O", "O", "O", "O", "O", "O", "O", "O", "O", "O", "O", "O", "O", "O", "O", "O", "O", "O", "O", "O", "O", "O", "O", "O", "O", "O", "O", "O", "O", "O", "O", "O", "O", "O", "O", "O", "O", "O", "O", "Sn", "Sn", "Sn", "Sn", "Sn", "Sn", "Sn", "Sn", "Sn", "Sn", "Sn", "Sn", "Sn", "Ba", "Ba", "Ba", "Ba", "Ba", "Ba", "Ba", "Ba", "Ba", "Ba", "Ba", "Ba", "Ba"], "cell": [[5.842, 0.0, 0.0], [-0.0, 5.842, 0.0], [3e-06, -8e-06, 48.767427]], "positions": [[1.497935, 1.497905, 4e-06], [1.497936, 1.497902, 7.968587], [1.497937, 1.497899, 15.93717], [4.344086, 1.497944, 7.968616], [4.344087, 1.497941, 15.937199], [1.497918, 4.344045, 48.767394], [1.497917, 4.34405, 7.96855], [1.497918, 4.344047, 15.937133], [4.344067, 4.344092, 7.968579], [4.344068, 4.344089, 15.937162], [3.8e-05, 9e-06, 2.063786], [3.9e-05, 6e-06, 10.032369], [4e-05, 3e-06, 18.000952], [2.920969, 2.920985, 2.011224], [2.92097, 2.920982, 9.979807], [2.920971, 2.920979, 17.94839], [1.463456, 1.463466, 3.984286], [1.463457, 1.463463, 11.952869], [1.463458, 1.46346, 19.921452], [4.378612, 1.463375, 3.984263], [4.378613, 1.463372, 11.952846], [4.378614, 1.463369, 19.921429], [1.46339, 4.378622, 3.984319], [1.463391, 4.378619, 11.952902], [1.463392, 4.378616, 19.921485], [4.378546, 4.378531, 3.984297], [4.378547, 4.378528, 11.95288], [4.378548, 4.378525, 19.921463], [5.841964, 5.841987, 5.904797], [5.841965, 5.841984, 13.87338], [2.921033, 2.921011, 5.957359], [2.921034, 2.921008, 13.925942], [2.921035, 2.921005, 21.894525], [-0.0, 0.0, 0.0], [1e-06, 5.841997, 7.968583], [2e-06, 5.841994, 15.937166], [2.921001, 2.920997, 7.968583], [2.921002, 2.920994, 15.937166], [1e-06, 5.841998, 3.984291], [2e-06, 5.841995, 11.952874], [3e-06, 5.841992, 19.921457], [2.921001, 2.920998, 3.984291], [2.921002, 2.920995, 11.952874], [2.921003, 2.920992, 19.921457], [2.92101, 5.841975, 2.033422], [2.921011, 5.841972, 10.002005], [2.921012, 5.841969, 17.970588], [5.841993, 2.921015, 2.033425], [5.841994, 2.921012, 10.002008], [5.841995, 2.921009, 17.970591], [2.920992, 2.2e-05, 5.935161], [2.920993, 1.9e-05, 13.903744], [9e-06, 2.920982, 5.935158], [1e-05, 2.920979, 13.903741], [1.1e-05, 2.920976, 21.872324], [1.460461, 1.460557, 23.979107], [1.460461, 1.460557, 32.241822], [1.460461, 1.460557, 40.504537], [4.381461, 1.460427, 23.979457], [4.381461, 1.460427, 32.242172], [4.381461, 1.460427, 40.504887], [4.381458, 1.460435, 0.000175], [1.460545, 4.381557, 23.979107], [1.460545, 4.381557, 32.241822], [1.460545, 4.381557, 40.504537], [4.381545, 4.381427, 23.979457], [4.381545, 4.381427, 32.242172], [4.381545, 4.381427, 40.504887], [4.381542, 4.381435, 0.000175], [0.000297, 2.3e-05, 26.044961], [0.000297, 2.3e-05, 34.307676], [0.000297, 2.3e-05, 42.570391], [2.920709, 2.921023, 26.044961], [2.920709, 2.921023, 34.307676], [2.920709, 2.921023, 42.570391], [1.460461, 1.460557, 28.110815], [1.460461, 1.460557, 36.37353], [1.460461, 1.460557, 44.636245], [4.381461, 1.460427, 28.110465], [4.381461, 1.460427, 36.37318], [4.381461, 1.460427, 44.635895], [1.460545, 4.381557, 28.110815], [1.460545, 4.381557, 36.37353], [1.460545, 4.381557, 44.636245], [4.381545, 4.381427, 28.110465], [4.381545, 4.381427, 36.37318], [4.381545, 4.381427, 44.635895], [5.841709, 5.841961, 21.913604], [5.841709, 5.841961, 30.176319], [5.841709, 5.841961, 38.439034], [5.841709, 5.841961, 46.701749], [2.921297, 2.920961, 30.176319], [2.921297, 2.920961, 38.439034], [2.921297, 2.920961, 46.701749], [3e-06, 5.841992, 23.979282], [3e-06, 5.841992, 32.241997], [3e-06, 5.841992, 40.504712], [2.921003, 2.920992, 23.979282], [2.921003, 2.920992, 32.241997], [2.921003, 2.920992, 40.504712], [2.921, 2.921, -0.0], [3e-06, 5.841992, 28.11064], [3e-06, 5.841992, 36.373355], [3e-06, 5.841992, 44.63607], [2.921003, 2.920992, 28.11064], [2.921003, 2.920992, 36.373355], [2.921003, 2.920992, 44.63607], [2.921017, 0.000135, 26.044961], [2.921017, 0.000135, 34.307676], [2.921017, 0.000135, 42.570391], [5.841989, 2.921135, 26.044961], [5.841989, 2.921135, 34.307676], [5.841989, 2.921135, 42.570391], [2.920989, 5.841849, 21.913604], [2.920989, 5.841849, 30.176319], [2.920989, 5.841849, 38.439034], [2.920989, 5.841849, 46.701749], [1.7e-05, 2.920849, 30.176319], [1.7e-05, 2.920849, 38.439034], [1.7e-05, 2.920849, 46.701749]]}, "structure_after_relaxing_A": {"symbols": ["O", "O", "O", "O", "O", "O", "O", "O", "O", "O", "O", "O", "O", "O", "O", "O", "O", "O", "O", "O", "O", "O", "O", "O", "O", "O", "O", "O", "O", "O", "O", "O", "O", "Hf", "Hf", "Hf", "Ti", "Ti", "Ti", "Ti", "Ti", "Ti", "Ti", "Ti", "Ba", "Ba", "Ba", "Ba", "Ba", "Ba", "Ba", "Ba", "Ba", "Ba", "Ba", "O", "O", "O", "O", "O", "O", "O", "O", "O", "O", "O", "O", "O", "O", "O", "O", "O", "O", "O", "O", "O", "O", "O", "O", "O", "O", "O", "O", "O", "O", "O", "O", "O", "O", "O", "O", "O", "O", "O", "Sn", "Sn", "Sn", "Sn", "Sn", "Sn", "Sn", "Sn", "Sn", "Sn", "Sn", "Sn", "Sn", "Ba", "Ba", "Ba", "Ba", "Ba", "Ba", "Ba", "Ba", "Ba", "Ba", "Ba", "Ba", "Ba"], "cell": [[5.842, 0.0, 0.0], [0.0, 5.842, 0.0], [3e-06, -8e-06, 48.767427]], "positions": [[1.465555, 1.467122, -0.027527], [1.497936, 1.497902, 7.968587], [1.486743, 1.485335, 15.941725], [4.344086, 1.497944, 7.968616], [4.334346, 1.508289, 15.939062], [1.465538, 4.374828, 48.739863], [1.497917, 4.34405, 7.96855], [1.486724, 4.356611, 15.941688], [4.344067, 4.344092, 7.968579], [4.334327, 4.333741, 15.939025], [0.052064, 9e-06, 2.058244], [3.9e-05, 6e-06, 10.032369], [-0.055703, 3e-06, 18.013076], [2.967742, 2.920985, 2.068602], [2.92097, 2.920982, 9.979807], [2.892535, 2.920979, 17.939134], [1.535495, 1.523694, 4.003639], [1.463457, 1.463463, 11.952869], [1.387905, 1.40063, 19.932542], [4.450732, 1.401907, 3.998452], [4.378613, 1.463372, 11.952846], [4.304625, 1.523644, 19.927937], [1.535429, 4.318394, 4.003672], [1.463391, 4.378619, 11.952902], [1.387839, 4.441446, 19.932575], [4.450666, 4.439999, 3.998486], [4.378547, 4.378528, 11.95288], [4.304559, 4.31825, 19.927971], [5.894254, 5.841987, 5.913407], [5.841965, 5.841984, 13.87338], [2.953157, 2.921011, 5.984745], [2.921034, 2.921008, 13.925942], [2.879167, 2.921005, 21.878394], [-0.003552, 0.0, -0.029614], [1e-06, 5.841997, 7.968583], [0.036404, 5.841994, 15.947839], [2.921001, 2.920997, 7.968583], [2.969066, 2.920994, 15.942384], [-0.19214, 5.841998, 3.987006], [2e-06, 5.841995, 11.952874], [0.1893, 5.841992, 19.949144], [2.737061, 2.920998, 4.010063], [2.921002, 2.920995, 11.952874], [3.109058, 2.920992, 19.918464], [2.868503, 5.841975, 2.043145], [2.921011, 5.841972, 10.002005], [2.969197, 5.841969, 17.955457], [5.796775, 2.921015, 2.042945], [5.841994, 2.921012, 10.002008], [5.908448, 2.921009, 17.957344], [2.877925, 2.2e-05, 5.970367], [2.920993, 1.9e-05, 13.903744], [-0.045894, 2.920982, 5.969436], [1e-05, 2.920979, 13.903741], [0.044046, 2.920976, 21.911259], [1.460232, 1.458372, 23.963367], [1.460461, 1.460557, 32.241822], [1.461116, 1.460458, 40.495725], [4.381463, 1.462602, 23.965064], [4.381461, 1.460427, 32.242172], [4.382319, 1.460318, 40.496371], [4.377261, 1.463022, -0.025897], [1.460316, 4.383742, 23.963367], [1.460545, 4.381557, 32.241822], [1.4612, 4.381656, 40.495725], [4.381547, 4.379252, 23.965064], [4.381545, 4.381427, 32.242172], [4.382403, 4.381536, 40.496371], [4.377345, 4.378848, -0.025897], [-0.001883, 2.3e-05, 26.034201], [0.000297, 2.3e-05, 34.307676], [0.001922, 2.3e-05, 42.552098], [2.91746, 2.921023, 26.031045], [2.920709, 2.921023, 34.307676], [2.921773, 2.921023, 42.553156], [1.459553, 1.460337, 28.102974], [1.460461, 1.460557, 36.37353], [1.462757, 1.461243, 44.613481], [4.380574, 1.460531, 28.102151], [4.381461, 1.460427, 36.37318], [4.382734, 1.460763, 44.612599], [1.459637, 4.381777, 28.102974], [1.460545, 4.381557, 36.37353], [1.462841, 4.380871, 44.613481], [4.380658, 4.381323, 28.102151], [4.381545, 4.381427, 36.37318], [4.382818, 4.381091, 44.612599], [5.795623, 5.841961, 21.890757], [5.8411, 5.841961, 30.172501], [5.841709, 5.841961, 38.439034], [5.84544, 5.841961, 46.659887], [2.920898, 2.920961, 30.171853], [2.921297, 2.920961, 38.439034], [2.92546, 2.920961, 46.669463], [0.001228, 5.841992, 23.966361], [3e-06, 5.841992, 32.241997], [0.000811, 5.841992, 40.495069], [2.921866, 2.920992, 23.95756], [2.921003, 2.920992, 32.241997], [2.921785, 2.920992, 40.49644], [2.919794, 2.921, -0.018086], [-0.000955, 5.841992, 28.103367], [3e-06, 5.841992, 36.373355], [0.001743, 5.841992, 44.607639], [2.919978, 2.920992, 28.101167], [2.921003, 2.920992, 36.373355], [2.922981, 2.920992, 44.613297], [2.920063, 0.000135, 26.033994], [2.921017, 0.000135, 34.307676], [2.922442, 0.000135, 42.552502], [5.840924, 2.921135, 26.034074], [5.841989, 2.921135, 34.307676], [5.843508, 2.921135, 42.552494], [2.968335, 5.841849, 21.910181], [2.920398, 5.841849, 30.17182], [2.920989, 5.841849, 38.439034], [2.921076, 5.841849, 46.657733], [-0.000607, 2.920849, 30.171842], [1.7e-05, 2.920849, 38.439034], [0.0019, 2.920849, 46.657652]]}}, "run_times": ["r²SCAN relaxation of a strained layer in the DFT code, 4 runs (20 atoms): 31 to 88 s each on 16 vCPUs (AMD EPYC, Intel Xeon).", "r²SCAN bands and permittivity of a strained layer in the DFT code, 2 runs (20 atoms): 57 to 234 s each on 16 vCPUs (AMD EPYC, Intel Xeon).", "r²SCAN, HSE06, dielectric-dependent hybrid and spin–orbit levels of a strained layer in the DFT code, 2 runs (20 atoms): 113 to 307 s each on 16 vCPUs (AMD EPYC, Intel Xeon).", "r²SCAN relaxation of the superlattice (120 atoms): 422 s on 16 vCPUs (Intel Xeon)."]}